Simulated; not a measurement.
{"formula": "Sb2F13", "space_group": "P-1", "property": "surface energy and work function", "of": {"face": "(0 1 2)", "termination": "Sb, with F at 0.08 Å beneath it as cut"}, "method": {"name": "r²SCAN+rVV10 on a slab", "program": "dft", "known_error": "In our r²SCAN tests on four faces of Fe and Ni, work functions were 0.25 to 1.0 eV too low, and Fe's mean surface energy matched measurement; other magnets' are untested."}, "notes": ["The slab was started in the crystal's magnetic order, and no other was tried at the face.", "The surface stress is rough: in our test on one face of a metal, it went from 0.8 to 1.9 N/m with the mesh and the thickness.", "Layers, chains or molecules can stay where the learned potential left them, with forces under the limit, so the outer atoms' moves are unsure.", "The cut breaks 6.7 Sb–F (1.86 to 1.87 Å) and 1.7 F–F (1.38 Å) bonds per nm², for the two new faces together.", "The slab is bare and stoichiometric. A learned potential (PET-OMat) chose its cut and starting positions, from which r²SCAN+rVV10 relaxed it, with its middle held. A reconstruction may have been missed, and no other thickness was tried.", "The values leave out spin–orbit coupling.", "The remaining notes are on the crystal's structure and ground state.", "The crystal's molecules are separate and have unpaired electrons, so the run could miss a gap that needs those to stay on their own molecules, or the molecules to distort or pair up.", "Without a U, r²SCAN+rVV10 can turn an insulating oxide or halide with moments into a metal.", "r²SCAN+rVV10 can give a metal moments that are too large, or that the real one lacks, and can choose the wrong order."], "caution": "Some of these results are doubtful; see the notes after them.", "structure": {"cell": {"a": 4.911, "b": 6.611, "c": 7.251, "alpha": 69.18, "beta": 83.11, "gamma": 69.82}, "sites": [["Sb", "2i", 0.1529, 0.1239, 0.7233], ["F", "1a", 0, 0, 0], ["F", "2i", 0.1171, 0.8658, 0.6901], ["F", "2i", 0.2387, 0.7107, 0.3475], ["F", "2i", 0.1566, 0.3646, 0.8033], ["F", "2i", 0.298, 0.2365, 0.4723], ["F", "2i", 0.4172, 0.5189, 0.0797], ["F", "2i", 0.5193, 0.9443, 0.84]], "relaxed_in": "r²SCAN+rVV10", "starting_structure": "a calculated one from the Materials Project", "slab": {"atoms": 60, "thickness_A": 13.9, "surface_cell": {"a": 4.91, "b": 12.13, "gamma": 95.8}}}, "values": {"surface_energy_J_per_m2": 0.2, "work_function_eV": 10.44, "tensile_surface_stress_averaged_over_directions_N_per_m": 0.1, "outer_atoms_move_out_from_slab_middle_A": {"Sb": -0.33}}, "ground_state": {"method": "r²SCAN+rVV10", "program": "dft", "energy_above_hull_meV_per_atom": 50, "magnetic_order": "ferromagnetic", "kind_of_order_is_decided_in_this_method": false}, "notes_on_the_results": {"notes": ["The work function lies outside the usual range, so it may be wrong.", "Relaxing forms new F–F bonds of 1.39 Å in place of severed ones.", "It moves F atoms by up to 3.2 Å, so the values are of a face that has rearranged, and may no longer end as it was cut.", "Another cut of this face gives 0.094 J/m², as the mean of its two sides.", "Another cut of this face gives 0.15 J/m², as the mean of its two sides.", "The remaining notes are on the crystal's structure and ground state.", "The crystal's relaxation moved far from the starting structure."]}, "run_times": {"this_property": ["The learned potential PET-OMat, first guess at the structure, which DFT may not use (15 atoms): 10 s on 4 vCPUs (AMD EPYC).", "The learned potential PET-OMat, screening and relaxations of candidate slabs, 4 runs: from 1.8 min (at most 96 atoms, 1 face) to 15 min (at most 96 atoms, 15 faces) on 16 vCPUs (AMD EPYC), summing to 27 min.", "r²SCAN+rVV10 relaxation in a fixed cell, 4 runs (spin-polarised, cell with vacuum): from 18 min (30 atoms, 48 k-points, 9 steps) to 4.8 h (60 atoms, 24 k-points, 26 steps) on 16 vCPUs, summing to 9.3 h.", "r²SCAN+rVV10 relaxation in a fixed cell (75 atoms, 20 k-points, spin-polarised, cell with vacuum, 16 steps): 5.1 h on 32 vCPUs (AMD EPYC).", "r²SCAN+rVV10 single point, 7 runs (spin-polarised): from 3.2 min (15 atoms, 1,045 k-points) to 74 min (60 atoms, 55 k-points, cell with vacuum) on 16 vCPUs, summing to 2.4 h.", "r²SCAN+rVV10 single point (75 atoms, 35 k-points, spin-polarised, cell with vacuum): 21 min on 32 vCPUs (AMD EPYC).", "r²SCAN+rVV10 relaxation in a fixed cell, with its SCF unconverged (75 atoms, 20 k-points, spin-polarised, cell with vacuum): 1.9 h on 16 vCPUs (AMD EPYC).", "Together these used 398 vCPU-hours.", "These runs were for 5 cuts of its faces together."]}}